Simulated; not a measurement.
{"formula": "NaCe3GeS7", "space_group": "P6_3", "property": "Bader charges", "method": {"name": "r²SCAN, with Bader's analysis of the density", "program": "our DFT code", "known_error": "In our tests on over 100 crystals, our DFT code's and VASP's mean charges of an element differed by 0.01 e in the median, and by about 0.3 e at most, in perchlorates, where our DFT code's match a calculation with all the electrons."}, "notes": ["Sites are numbered by element in the order of the structure's list, and are given only where an element's atoms differ by 0.05 e or more.", "A Bader charge is not an oxidation state: in a salt it's usually smaller, and in an alloy it also counts how the atoms share the space.", "Our own script averages the atoms' charges, and gives any maximum of the density on a bond between two like atoms of a non-metal or metalloid to those atoms.", "The remaining notes are on the crystal's structure and ground state.", "r²SCAN leaves the 4f electron of trivalent Ce at the Fermi level, which can make an insulator a metal. A partly filled 4f shell has several states in r²SCAN, and a calculation can end in one that is up to 0.1 eV per atom above the lowest.", "r²SCAN can choose the wrong magnetic order, or give one to a crystal that really has none."], "caution": "The crystal's structure or ground state is in some doubt; see the notes after the results.", "values": {"mean_charges_e": {"Na": 0.82, "Ce": 1.92, "Ge": 1.44, "S": -1.15}, "charges_of_unlike_sites_e": {"S1": -1.04, "S2": -1.32, "S3": -1.01}, "mean_basin_volumes_Å3": {"Na": 7.7, "Ce": 20.2, "Ge": 12.0, "S": 27.4}}, "structure": {"cell": {"a": 10.347, "c": 5.877}, "sites": [["Na", "2a", 0, 0, 0], ["Ce", "6c", 0.1278, 0.3603, 0.2699], ["Ge", "2b", "1/3", "2/3", 0.8541], ["S", "2b", "1/3", "2/3", 0.4815], ["S", "6c", 0.0907, 0.2562, 0.748], ["S", "6c", 0.1081, 0.587, 0.0053]], "relaxed_in": "r²SCAN", "starting_structure": "a calculated one from the Materials Project"}, "ground_state": {"method": "r²SCAN", "program": "our DFT code", "energy_above_hull_meV_per_atom": 2, "magnetic_order": "ferromagnetic", "kind_of_order_is_decided_in_this_method": false}, "notes_on_the_results": {"notes": ["The remaining notes are on the crystal's structure and ground state.", "The magnetic order is undecided, since the lowest states are too close to rank with confidence.", "Beside the open 4f shell of trivalent Ce, the gap in r²SCAN usually opens at the 4f levels, and one of this size was typically a third of HSE06's in our tests."]}, "run_times": {"this_property": ["Our DFT code, r²SCAN single point with Bader charges (24 atoms, 112 k-points, spin-polarised): 17 min on 16 vCPUs (AMD EPYC)."]}}